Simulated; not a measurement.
{"formula": "BaMgAu2", "space_group": "R-3m", "property": "Mössbauer parameters", "of": {"nucleus": "197Au"}, "method": {"name": "r²SCAN", "program": "dft", "known_error": "Those of linear gold(I) were 11 to 38% too small, and those of square-planar gold(III) up to 1.9 mm/s off, most of all where the measured one is near zero."}, "notes": ["Spin–orbit coupling is left out, which can move the gradients at and beside Au. In our tests it moved some heavy elements' by next to nothing, and Bi's in Bi₂Se₃ by over half.", "The line was fitted to shifts from −1.47 to +2.45 mm/s, so one outside that range may be further off."], "caution": "The crystal's structure or ground state is in some doubt; see the notes after the results.", "values": {"sites": {"Au": {"isomer_shift_mm_per_s": null, "quadrupole_splitting_mm_per_s": 2.21, "Vzz_1e21_V_per_m2": 20.8, "asymmetry": 0, "Vzz_axis": "along c"}}}, "structure": {"cell": {"a": 4.718, "c": 16.782}, "sites": [["Ba", "3a", 0, 0, 0], ["Mg", "3b", 0, 0, 0.5], ["Au", "6c", 0, 0, 0.2023]], "relaxed_in": "r²SCAN", "starting_structure": "a calculated one from the Alexandria database"}, "ground_state": {"method": "r²SCAN", "program": "dft", "energy_above_hull_meV_per_atom": 18, "magnetic_order": "none"}, "notes_on_the_results": {"notes": ["The parameters are for atoms at rest. Velocities are for the γ ray of 77.3 keV. The splitting has the sign of eQVzz, for the ground level's tabulated quadrupole moment Q of +547 mb (Stone, IAEA, INDC(NDS)-0833, 2021).", "At Au the isomer shift comes out as +5.56 mm/s.", "By Löwdin's projections in the DFT code, Au's d orbitals hold 9.77 electrons, and dxy + dx²−y² − (dxz + dyz)/2 − dz² is 0.00, with z along the axis of Vzz. These counts move charge from anions to cations, so they compare only between sites with like neighbours, and to about 0.03 electron. A positive imbalance makes Vzz more positive, but uneven p orbitals, which aren't counted, often outweigh it.", "The isomer shift is against a source in Pt, from the density at the nucleus by a straight line that is fitted to the measured shifts of 12 sites. It misses those by nearly a fifth of their range, so the shift isn't given as a value.", "The remaining notes are on the crystal's structure and ground state.", "The crystal lies 18 meV per atom above another structure of this formula, one built by analogy with a form of BaAu₂Cd, in space group Pnma."]}, "run_times": {"this_property": ["r²SCAN single point with electric field gradients (4 atoms, 11,664 k-points): 96 s on 4 vCPUs (Intel Xeon).", "r²SCAN single point with electric field gradients on a coarser k-mesh as a check (4 atoms, 4,500 k-points): 1.7 min on 4 vCPUs (Intel Xeon).", "r²SCAN single point (4 atoms, 1,960 k-points): 24 s on 4 vCPUs (AMD EPYC).", "Together these used 15 vCPU-minutes."]}}